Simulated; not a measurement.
{"formula": "Pd2Pt5Al", "space_group": "Pbam", "property": "plasma frequency and Fermi velocity", "method": {"name": "r²SCAN", "program": "The DFT code and BoltzTraP2 26.3.1", "known_error": "In our tests on 28 metals, its plasma frequencies missed the measured ones by 13% in the median and were mostly too high, most of all in the magnets Fe and FeSn, at 1.7 and 2.6 times the measured."}, "notes": ["BoltzTraP2 interpolated the bands from 7225 irreducible k-points. The sums over the Fermi surface are at 300 K, without spin–orbit coupling. The plasma frequency is Drude's, unscreened. All electrons are taken to have one mean free path λ, which isn't calculated. Correlations that make electrons heavier are left out."], "values": {"plasma_frequency_eV": 3.52, "rms_fermi_velocity_1e5_m_per_s": 2.43, "resistivity_times_mean_free_path_1e-16_ohm_m2": 11.5, "lowest_plasma_frequency_eV": 2.93, "highest_plasma_frequency_eV": 4.37, "resistivity_times_mean_free_path_along_best_axis_1e-16_ohm_m2": 8.5, "resistivity_times_mean_free_path_along_worst_axis_1e-16_ohm_m2": 16.4}, "structure": {"cell": {"a": 5.485, "b": 11.078, "c": 3.927}, "sites": [["Pd", "4g", 0.246, 0.3781, 0], ["Pt", "2b", 0, 0, 0.5], ["Pt", "4g", 0.2501, 0.1229, 0], ["Pt", "4h", 0.0039, 0.7427, 0.5], ["Al", "2d", 0, 0.5, 0.5]], "relaxed_in": "r²SCAN", "starting_structure": "a calculated one from the Alexandria database"}, "ground_state": {"method": "r²SCAN", "program": "dft", "energy_above_hull_meV_per_atom": 27, "magnetic_order": "none"}, "notes_on_the_results": {"notes": ["The plasma frequency is 4.37 eV along a, 3.08 along c and 2.93 along b, with a root mean square of 3.52. On their own k-mesh, these sums have 1.19 states per eV and atom at the Fermi level.", "The resistivity times λ is 8.50 × 10⁻¹⁶ Ω m² along a, 12.2 along c and 16.4 along b, with a harmonic mean of 11.5.", "The remaining notes are on the crystal's structure and ground state.", "The crystal lies 27 meV per atom above another structure of this formula, one built by analogy with a form of Pd₂Pt₅Zn, in space group I4/mmm."]}, "run_times": {"this_property": ["r²SCAN single point with band energies, 27 runs (16 atoms, 180 k-points): from 9 s (bands at 64 k-points) to 78 s (bands at 320 k-points) on 16 vCPUs, summing to 19 min.", "BoltzTraP2, band interpolation and Boltzmann transport, 5 runs (16 atoms): from 8 s (17 bands, 64 irreducible k-points) to 72 s (17 bands, 2,652 irreducible k-points) on 4 vCPUs (AMD EPYC), summing to 1.9 min.", "BoltzTraP2, band interpolation and Boltzmann transport (16 atoms, 17 bands, 7,225 irreducible k-points): 3.0 min on 32 vCPUs (AMD EPYC).", "Together these used 6.9 vCPU-hours."]}}